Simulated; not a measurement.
{"formula": "Ca3CdBr6Cl2", "space_group": "C2/m", "property": "spin–orbit splittings at the band edges", "method": {"name": "r²SCAN with spin–orbit coupling", "program": "dft", "known_error": "In our tests on 11 semiconductors with no atom heavier than tellurium, r²SCAN's split-off energies were typically 5% under the measured ones (in Carrier and Wei, arXiv:cond-mat/0403409), while its gaps are usually too narrow, and its spin splittings have had only one test against measurement (Sakano et al., arXiv:1205.3005)."}, "notes": ["The bands, and so the gap, were made self-consistent with spin–orbit coupling, with no atom moved.", "The crystal has an inversion, which with time reversal keeps every level twofold, so no band's spins are split.", "The remaining notes are on the crystal's structure and ground state.", "The gap of a halide in r²SCAN+rVV10 is typically 25 to 35% too narrow, by our tests."], "caution": "Some of these results are doubtful; see the notes after them.", "structure": {"cell": {"a": 13.977, "b": 8.19, "c": 6.286, "beta": 93.83}, "sites": [["Ca", "2a", 0, 0, 0], ["Ca", "4f", 0.25, 0.25, 0.5], ["Cd", "2d", 0, 0.5, 0.5], ["Br", "4i", 0.3454, 0, 0.7499], ["Br", "8j", 0.087, 0.2551, 0.7558], ["Cl", "4i", 0.1667, 0, 0.2605]], "relaxed_in": "r²SCAN+rVV10", "starting_structure": "a calculated one from the Alexandria database"}, "values": {"r²SCAN_gap_without_the_coupling_eV": 3.82, "r²SCAN_gap_with_the_coupling_eV": 3.74, "valence_top_at": "Γ", "conduction_bottom_at": "Γ", "valence_spin_splitting_meV": 0, "valence_spin_splitting_coefficient_α_eV_Å": 0, "conduction_spin_splitting_meV": 0, "conduction_spin_splitting_coefficient_α_eV_Å": 0}, "ground_state": {"method": "r²SCAN+rVV10", "program": "dft", "energy_above_hull_meV_per_atom": 25, "magnetic_order": "none"}, "notes_on_the_results": {"notes": ["Without the coupling, the valence edge at Γ has three levels within 186 meV. With it, the second pair of levels there lies 154 meV lower than the first, and the third 253 meV lower. The closest fit to one threefold level has a split-off energy of 127 meV. That doesn't count as a value, since without the coupling another level lies only 64 meV beyond them, and may be among those pairs.", "Without the coupling, the conduction edge isn't a threefold level that lies clear of the other bands, so it gets no split-off energy."]}, "run_times": {"this_property": ["r²SCAN single point, 2 runs (12 atoms): 8 s (30 k-points) and 27 s (120 k-points) on 4 vCPUs (Intel Xeon).", "r²SCAN single point with band energies (12 atoms, 30 k-points, bands at 76 k-points): 16 s on 16 vCPUs (Intel Xeon).", "r²SCAN single point with band energies (12 atoms, 30 k-points, bands at 5 k-points): 9 s on 4 vCPUs (Intel Xeon).", "r²SCAN+SOC single point with band energies (12 atoms, 30 k-points, with a search for the band edges over many further k-points): 18 s on 16 vCPUs (Intel Xeon).", "Together these used 12 vCPU-minutes."]}}